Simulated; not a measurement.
{"series": "Core levels of the products of the adsorption of the compounds MCl5 on bare Ta(110)", "what_changes": "the central atom M", "about": "These values are gathered from the members' own records, and the series may have further members that aren't given here. A pair of members is compared in the methods that have both. The methods disagree on it if two put it in opposite orders, each by more than any stated margin, and it's otherwise too close to tell if one is within that margin. Signs are counted likewise. A percentage is null where the mean size is within the margin. Agreement between methods doesn't show that they're right.", "quantities": [{"quantity": "Cl 2p3/2 binding energy from the Fermi level, in eV", "methods_and_checks": ["Plane-wave PAW DFT in VASP 6.6.1, as the difference of total energies with and without a core hole, corrected on a surface for the hole's periodic images. Each functional takes the same structure, which r²SCAN+rVV10 in our DFT code relaxed, mostly from a learned potential's proposal. Each element's binding energies are tied to one measured line, so the functionals' agreement on their size shows little, and it's their changes between members that test them. The runs have a frozen core, and on our test molecules r²SCAN's 2p shifts of Al, Si, P and S were on average 6 to 7% larger than all-electron PySCF's, by up to 0.6 eV, and some metals' were off by as large a share or more. A small shift whose initial- and final-state parts nearly cancel can be off by a larger one. A member with unlike atoms of an element gives the sort that its note names. Unless the quantity names an element, that atom can be of another element from one member to the next, as the one that binds comes first. Outside metals each face has its own zero, its vacuum level, so a change of binding energy between faces includes that of their potentials, and spectra wouldn't show it as it stands. Members can differ in their site and coverage, and their own records have the known errors."], "members": [{"member": "MoCl5", "note": "2p3/2 of Cl, bonded to 4 Ta of the surface; its sort is unchecked against measurements", "r²SCAN": 199.85, "RPBE": 199.85, "PBEsol": 199.88}, {"member": "TaCl5", "note": "2p3/2 of Cl, bonded to 4 Ta of the surface; its sort is unchecked against measurements", "r²SCAN": 199.88, "RPBE": 199.87, "PBEsol": 199.89}, {"member": "WCl5", "note": "2p3/2 of Cl, bonded to 4 Ta of the surface; its sort is unchecked against measurements", "r²SCAN": 199.89, "RPBE": 199.91, "PBEsol": 199.93}], "agreement": {"margin": 0.1, "all methods": {"on_each_member's_sign": {"agree": 3, "disagree": 0}, "on_each_pair's_order": {"agree": 0, "disagree": 0, "too_close_to_tell": 3}}, "RPBE against r²SCAN": {"on_each_member's_sign": {"agree": 3, "disagree": 0}, "on_each_pair's_order": {"agree": 0, "disagree": 0, "too_close_to_tell": 3}, "mean_difference": 0.00333, "mean_absolute_difference_as_percent_of_the_mean_size": 0.0, "mean_absolute_difference_in_changes_between_members_as_percent_of_their_mean_size": null}, "PBEsol against r²SCAN": {"on_each_member's_sign": {"agree": 3, "disagree": 0}, "on_each_pair's_order": {"agree": 0, "disagree": 0, "too_close_to_tell": 3}, "mean_difference": 0.0267, "mean_absolute_difference_as_percent_of_the_mean_size": 0.0, "mean_absolute_difference_in_changes_between_members_as_percent_of_their_mean_size": null}}}, {"quantity": "shift from the substrate's own line, of a surface atom that the species has changed, in eV", "methods_and_checks": ["Plane-wave PAW DFT in VASP 6.6.1, as the difference of total energies with and without a core hole, corrected on a surface for the hole's periodic images. Each functional takes the same structure, which r²SCAN+rVV10 in our DFT code relaxed, mostly from a learned potential's proposal. Each element's binding energies are tied to one measured line, so the functionals' agreement on their size shows little, and it's their changes between members that test them. The runs have a frozen core, and on our test molecules r²SCAN's 2p shifts of Al, Si, P and S were on average 6 to 7% larger than all-electron PySCF's, by up to 0.6 eV, and some metals' were off by as large a share or more. A small shift whose initial- and final-state parts nearly cancel can be off by a larger one. A member with unlike atoms of an element gives the sort that its note names. Unless the quantity names an element, that atom can be of another element from one member to the next, as the one that binds comes first. Outside metals each face has its own zero, its vacuum level, so a change of binding energy between faces includes that of their potentials, and spectra wouldn't show it as it stands. Members can differ in their site and coverage, and their own records have the known errors."], "members": [{"member": "MoCl5", "note": "4f7/2 of surface Ta bonded to 10 Ta, and to Mo and Cl of the species; its sort is unchecked against measurements", "r²SCAN": 0.35, "RPBE": 0.32, "PBEsol": 0.32}, {"member": "TaCl5", "note": "4f7/2 of surface Ta bonded to 10 Ta, and to Cl of the species; its sort is unchecked against measurements", "r²SCAN": 0.52, "RPBE": 0.49, "PBEsol": 0.49}, {"member": "WCl5", "note": "4f7/2 of surface Ta bonded to 10 Ta, and to Cl of the species; its sort is unchecked against measurements", "r²SCAN": 0.49, "RPBE": 0.46, "PBEsol": 0.46}], "agreement": {"margin": 0.1, "all methods": {"on_each_member's_sign": {"agree": 3, "disagree": 0}, "on_each_pair's_order": {"agree": 2, "disagree": 0, "too_close_to_tell": 1}}, "RPBE against r²SCAN": {"on_each_member's_sign": {"agree": 3, "disagree": 0}, "on_each_pair's_order": {"agree": 2, "disagree": 0, "too_close_to_tell": 1}, "mean_difference": -0.03, "mean_absolute_difference_as_percent_of_the_mean_size": 6.6, "mean_absolute_difference_in_changes_between_members_as_percent_of_their_mean_size": 0.0}, "PBEsol against r²SCAN": {"on_each_member's_sign": {"agree": 3, "disagree": 0}, "on_each_pair's_order": {"agree": 2, "disagree": 0, "too_close_to_tell": 1}, "mean_difference": -0.03, "mean_absolute_difference_as_percent_of_the_mean_size": 6.6, "mean_absolute_difference_in_changes_between_members_as_percent_of_their_mean_size": 0.0}}}]}